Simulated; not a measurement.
{"formula": "Al2O3", "space_group": "C2/c", "property": "refractive index and optical absorption", "method": {"name": "r²SCAN by independent particles, moved to HSE06's gap, without excitons, local fields, phonons or spin–orbit coupling", "program": "dft", "known_error": "In our tests on 54 crystals with direct gaps over 1.2 eV, it missed the refractive index measured below the gap by 3% on average, while Abbe numbers were about a quarter too high, and absorption near the edge was often only half the measured."}, "notes": ["The onsets share the error of HSE06's gap. In our tests on 19 crystals other than halides to which it gave over 6 eV, HSE06 missed the measured gap, mostly an edge of absorption, by 0.65 eV on average, and was usually too narrow.", "The remaining notes are on the crystal's structure and ground state.", "The gap in r²SCAN is typically 20 to 30% too narrow, by our tests."], "structure": {"cell": {"a": 7.93, "b": 7.917, "c": 12.293, "beta": 107.69}, "sites": [["Al", "4a", 0, 0, 0], ["Al", "4e", 0, 0.1242, 0.25], ["Al", "8f", 0.0892, 0.2595, 0.6599], ["Al", "8f", 0.1652, 0.4864, 0.3421], ["Al", "8f", 0.1725, 0.3646, 0.0825], ["O", "8f", 0.0047, 0.238, 0.9951], ["O", "8f", 0.0791, 0.4983, 0.6695], ["O", "8f", 0.0909, 0.0128, 0.6637], ["O", "8f", 0.1505, 0.2659, 0.8251], ["O", "8f", 0.1733, 0.2571, 0.3239], ["O", "8f", 0.2405, 0.0085, 0.0042]], "relaxed_in": "r²SCAN", "starting_structure": "a calculated one from the Alexandria database"}, "values": {"refractive_index_at_long_wavelengths": 1.68, "electronic_permittivity": 2.84, "refractive_index_at_589_nm": 1.7, "refractive_index_at_589_nm_by_polarisation": {"at 31° from c": 1.69, "along b": 1.7, "at 49° from a": 1.7}, "birefringence_at_long_wavelengths": 0.011, "birefringence_at_589_nm": 0.011, "abbe_number": 83, "onset_of_direct_absorption_at_1_per_μm_eV": 6.76, "onset_above_band_gap_eV": 0.45, "onset_of_direct_absorption_at_10_per_μm_eV": 8.28, "direct_absorption_at_589_nm_per_μm": 0, "efficiency_of_an_ideal_solar_cell_0.5_μm_thick_by_direct_absorption_percent": 0.0}, "measured": ["Measured on Al2O3 (phase not stated): electronic permittivity 3.05.", "Measured on Al2O3 (amorphous): electronic permittivity 3.2.", "Measured on Al2O3 (phase not stated): electronic permittivity 3.1 (from n squared).", "Measured on Al2O3 (phase not stated): refractive index 1.77 (approximate).", "Measured on Al2O3 (phase not stated): refractive index 1.768 (at 589 nm, in the basal plane, hexagonal).", "Measured on Al2O3 (sapphire, R-3c): refractive index 1.7 (infrared window).", "Measured on Al2O3 (sapphire, R-3c): refractive index 1.76 (single crystal, at 1000 nm, in the basal plane).", "Measured on Al2O3 (corundum, R-3c): refractive index 1.767 (ceramic, at 532 nm, prism coupling).", "Measured on Al2O3 (R-3c): refractive index 1.768 (at 590 nm, in the basal plane).", "Measured on Al2O3 (corundum, R-3c): size of the birefringence 0.008 (single crystal, visible)."], "ground_state": {"method": "r²SCAN", "program": "dft", "energy_above_hull_meV_per_atom": 44, "magnetic_order": "none"}, "notes_on_the_results": {"notes": ["Every transition is moved up by 1.04 eV, which makes the least direct gap 6.30 eV, as in HSE06. That is also its band gap. The calculated cell is nearly 3 copies of a smaller one, whose bands it folds together, so the least direct gap here may be an indirect gap of that smaller cell.", "The transition across r²SCAN's least direct gap, at Γ in this cell's folded zone, is forbidden or nearly so: its Kane energy 2|p|²/m is under 0.01 eV. The first transition at that point whose mean Kane energy is 1 eV or more lies 0.39 eV higher.", "Direct absorption that is under 1 per μm, but can still matter in a thick piece, begins at the least direct gap of 6.30 eV.", "Some polarisation reaches 1 per μm at 6.70 eV, and at 7.33 eV all of them do, a spread of 0.64 eV. The first polarisation lies at 28° from a and the last at 53° from c, 83° apart.", "The remaining notes are on the crystal's structure and ground state.", "The crystal lies 44 meV per atom above another structure of this formula, a measured one (COD 2300448) in space group R-3c."]}, "run_times": {"this_property": ["HSE06 single point with band energies (40 atoms, 18 k-points, bands at 4 k-points): 21 s on 16 vCPUs (AMD EPYC).", "r²SCAN single point with independent-particle optics (40 atoms, 48 k-points, 189 bands, k·p interpolation between the k-points): 29 s on 16 vCPUs (AMD EPYC).", "r²SCAN single point with independent-particle optics (40 atoms, 48 k-points, 1 k-point for the optics, 64 empty bands): 15 s on 16 vCPUs (AMD EPYC).", "Together these used 17 vCPU-minutes."]}}